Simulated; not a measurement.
{"defect": "interstitial O", "place": "6.5 Å into the Si from interface 1, the upper (001) face of Si under SiO₂", "stack": "HfO₂/SiO₂ on Si(001)", "series": ["interstitial O in a stack of HfO₂/SiO₂ on Si(001), by its depth at interface 1, the upper (001) face of Si under SiO₂", "interstitial O beside site 52 in a stack of HfO₂/SiO₂ on Si(001), and in stacks of the same bonding, by the channel's share of Ge", "interstitial O beside site 52 in a stack of HfO₂/SiO₂ on Si(001), and in stacks of the same bonding, by the high-κ layer's share of Zr"], "model": "The clean cell has 289 atoms and is 10.9 × 10.9 Å in the plane. It repeats 16 Å of Si, 6 Å of amorphous SiO₂, 10 Å of amorphous HfO₂ and 6 Å of amorphous SiO₂, with no vacuum. The cell is a periodic stack of 16 Å of Si(001), at its own r²SCAN lattice in the plane, and 10 Å of amorphous HfO₂, of about 9.5 g/cm³, with 6 Å of amorphous SiO₂ between them on each side. The channel's two faces have 24 Si–O and 4 Si–H bonds, and 2 Si–Si between their own atoms. The film has just enough oxygen to close every shell. The learned potentials NEP89 and PET-MAD melted the film and cooled it over about 160 ps, with restraints that kept the faces' chosen bonds, the layers and a small dipole, and kept it from crystallising. It was chosen from several such quenches for a clean gap and a weak field in the channel, in r²SCAN. r²SCAN made and undid 24 defects in it, to let it settle, and relaxed its atoms and its period. A real interface has many local structures, and this is only one model.", "method": "Plane-wave PAW DFT in our DFT code, with waves that fade out about a cutoff of 510 eV and end at 561, the one k-point (¼, ¼, ¼) and 0.01 eV of Gaussian smearing. The meta-GGA r²SCAN and the screened hybrid HSE06 each relaxed all the atoms, at a fixed lattice. The learned potential PET-MAD, which knows no charge, relaxed 68 starts near this site and proposed 28 forms. Rough neutral single points, and then the relaxed states' orbitals, suggested which charges could be stable with the Fermi level between about -0.2 and 1.4 eV on HSE06's scale below. No charge past ±4 was tried, nor past ±2 in a cell that differs from the clean one only by an O atom or an added H. r²SCAN relaxed the likeliest forms, and some that were built by rule, with the charge +1 or 0. In each charge that it held, it also relaxed any new form among the lowest two that another learned potential found from those forms and 32 or more distortions. That search had two rounds, whose starts and forms are counted together, repeats included. The second had more and other distortions, and handed up to twice as many forms to r²SCAN. HSE06 relaxed the lowest of them and further starts, with the charge +1 or 0. Each charge's lowest state was then solved again, in every functional, with a free spin and a search for lower electronic states. A charge counts only if it stays at the defect. Its periodic images are removed by this study's own solution of Komsa and Pasquarello's model, with a Gaussian charge and a fitted dipole between layers of calculated permittivity, lined up at the far atoms. As a check, HSE06 relaxed each state again in a cell of twice the area, without that search. A layer's band edges are calculated apart, in the same functional on a k-mesh, and lined up by the potential at its inner atoms. They are the bulk material's, and lack a thin layer's confinement, though a monolayer's are those of the lone sheet. A crystal's have r²SCAN's shift from spin–orbit coupling, which nothing else has, and a glass's lie in the tails of its bands. No energy has vibrations or temperature.", "known_errors": "Against 10 measured levels of dangling bonds at Si and SiC under SiO₂, HSE06 was 0.58 eV off on average (28% of the gap). That failed our check, as it did no better between like cases than predicting no change. On Si its +1/0 levels were on average 0.31 eV too low (28%), and its 0/−1 levels 0.13 eV too high (12%). On SiC those of a C adatom over a second-layer C, which may not be the measured centre, were 2.01 eV too high (62%). Against 46 measured levels of main-group defects in bulk crystals, placed in the middle of such stacks' channels, HSE06 gave a value for 43, and was 0.13 eV off on average (7% of the gap). That missed our marks, but beat predicting no change between like cases. Against 24 measured levels of transition metals placed likewise, HSE06 was 0.18 eV off on average (13% of the gap). That passed our check. Against 9 measured levels in insulators, which are less surely assigned, HSE06 gave a value for 7, and was 0.54 eV off on average (8% of the insulator's calculated gap), mostly too low. That missed our marks, but beat predicting no change between like cases. Against 36 measured valence offsets at insulators, HSE06 was 0.73 eV off on average (36% of their size), mostly too low. That missed our marks, but beat predicting no change between like cases. HSE06's isotropic hyperfine couplings were a median of 22% from 9 measured ones. That missed our marks, but beat predicting no change between like cases. This stack's HSE06 barrier for holes from Si into amorphous SiO₂, as a mean over its interfaces, is 0.61 eV (14%) under the median of 4 laboratories' measurements. This stack's HSE06 barrier for holes from amorphous HfO₂ into amorphous SiO₂, as a mean over its interfaces, is 0.54 eV (53%) under the median of 2 laboratories' measurements. This stack's HSE06 barrier for electrons from the valence edge of Si into amorphous SiO₂, as a mean over its interfaces, is 0.63 eV (15%) under the median of 2 laboratories' measurements. A 4×4 k-mesh moved r²SCAN's formation energies of seven defects by up to 0.03 eV (about 1%) in a stack on Si that is 12 Å wide, and a Si vacancy's by 0.18 eV (about 5%) in one of 11 Å. The search for forms had one round unless the method says two, and it can miss a lower one, above all in a glass. After one round, a harder search put some charge over 0.1 eV lower in r²SCAN in 18 of 70 random defects, by 0.55 eV on average (19% of those formation energies) and up to 1.3. After two, a third round did so in 8 of 50 others, by 0.47 eV on average (23% of those formation energies) and up to 1.0. A state with fewer than two unpaired electrons had our DFT code's light search for lower electronic states, and its standard one lowered none of 180 such states. In 139 defects, VASP's r²SCAN levels on the same structures differed by 0.02 eV on average (0.8% of the first layer's HSE06 gap).", "notes": ["A cell of twice the area moves HSE06's energy of charge 0 by +0.16 eV, so the values aren't converged to better than that.", "None of the other charges that were tried gave HSE06 a deep level in that range. This cell can't show a shallow level."], "conventions": "Edges, levels and orbitals count from each functional's own valence edge of Si, where that layer comes nearest to the defect. A formation energy has the Fermi level there, and exchanges atoms with O₂ molecules. Atoms keep their numbers in the clean stack. The near atoms' places count from the defect's centre, with z across the layers. Each is at its periodic image nearest that, so a bond may cross the cell's edge. An IAO charge is an atom's charge in our DFT code's intrinsic atomic orbitals.", "band_edges_eV": {"HSE06": {"Si": {"valence": 0.0, "conduction": 1.13}, "amorphous SiO₂": {"valence": -3.97, "conduction": 3.5}, "amorphous HfO₂": {"valence": -3.21, "conduction": 2.34}}, "HISS": {"Si": {"valence": 0.0, "conduction": 1.41}, "amorphous SiO₂": {"valence": -4.46, "conduction": 4.08}, "amorphous HfO₂": {"valence": -3.64, "conduction": 2.71}}, "TASK": {"Si": {"valence": 0.0, "conduction": 1.0}, "amorphous SiO₂": {"valence": -3.75, "conduction": 4.75}, "amorphous HfO₂": {"valence": -2.95, "conduction": 2.37}}, "r²SCAN": {"Si": {"valence": 0.0, "conduction": 0.76}, "amorphous SiO₂": {"valence": -3.37, "conduction": 2.99}, "amorphous HfO₂": {"valence": -2.69, "conduction": 1.76}}, "G₀W₀ from HSE06, in the bulk crystal, on HSE06's scale, with no like correction to the defect's levels": {"known_error": "G₀W₀'s edges aren't shown to be better than the hybrids'. It has no vertex terms or vibrations, its gap of Si is 1.41 eV, or 26% over the 1.12 measured at room temperature, and a start from r²SCAN made seven crystals' gaps 6 to 15% narrower.", "Si": {"valence": -0.55, "conduction": 0.86}}}, "lowest held charges as the Fermi level rises through the gap of Si": {"HSE06": ["0"], "HISS": ["0"], "TASK": ["0"], "r²SCAN": ["0"]}, "charge_states": [{"charge": "0", "formation_energy_eV": {"HSE06": -2.75, "HISS": -3.0, "r²SCAN": -2.94}, "in_HSE06": {"net_spin_moment_mu_B": 0, "atoms": [{"atom": "O290", "bonds_angstrom": {"Si52": 1.611, "Si63": 1.611}, "bond_angles_degrees": [166.2], "iao_charge": -0.92}, {"atom": "Si52", "bonds_angstrom": {"O290": 1.611, "Si60": 2.326, "Si44": 2.329, "Si47": 2.345}, "bond_angles_degrees": [98.4, 101.7, 108.6, 113.7, 115.4, 116.3], "iao_charge": 0.57, "iao_charge_in_the_clean_stack": 0.0}, {"atom": "Si63", "bonds_angstrom": {"O290": 1.611, "Si53": 2.322, "Si71": 2.329, "Si66": 2.331}, "bond_angles_degrees": [98.6, 101.6, 107.4, 114.0, 115.7, 116.4], "iao_charge": 0.57, "iao_charge_in_the_clean_stack": 0.0}], "new_bonds_angstrom": {"Si52–O290": 1.61, "Si63–O290": 1.61}, "broken_bonds_angstrom": {"Si52–Si63": 3.2}, "largest_move_of_a_host_atom_angstrom": {"within 5 Å": 0.44, "beyond": 0.13}, "included_correction_for_periodic_images_eV": 0.0, "near_atoms_angstrom": {"O290": [0.0, 0.0, 0.0], "Si52": [-0.78, 1.06, -0.93], "Si63": [1.06, -0.79, 0.92], "Si44": [-2.05, -0.45, -2.17], "Si66": [-0.45, -2.01, 2.22], "Si53": [2.27, -1.98, -0.66], "Si60": [-1.96, 2.3, 0.64], "Si71": [2.26, 0.8, 2.12], "Si47": [0.8, 2.31, -2.13], "Si58": [-1.84, -3.18, 0.66], "Si49": [-3.25, -1.84, -0.69], "Si67": [-3.21, 0.83, 2.01], "Si45": [0.79, -3.22, -2.03], "Si76": [-1.81, -0.49, 3.41], "Si34": [-0.6, -1.85, -3.37], "Si68": [-0.46, 3.54, 2.0], "Si48": [3.55, -0.51, -2.01]}}, "change of HSE06's formation energy in a cell of twice the area, eV": 0.16, "higher_forms_without_the_electronic_search": {"r²SCAN": [{"eV_higher": 0.1, "net_spin_moment_mu_B": 0, "new_bonds_angstrom": {"Si34–O290": 1.62, "Si44–O290": 1.62}, "broken_bonds_angstrom": {"Si34–Si44": 3.16}}, {"net_spin_moment_mu_B": 0, "new_bonds_angstrom": {"Si47–O290": 1.62, "Si52–O290": 1.62}, "broken_bonds_angstrom": {"Si47–Si52": 3.18}}]}}], "to_add_to_HSE06's_formation_energies_eV": {"with O from amorphous SiO₂ that is in equilibrium with the element Si": 4.29, "with O from amorphous HfO₂ that is in equilibrium with the element Hf": 5.2}, "charges_tried_and_not_held": {"HSE06": {"+1": "a hole lay in the stack's own filled states, wholly or in part"}, "r²SCAN": {"+1": "a hole lay in the stack's own filled states, wholly or in part"}}, "agreement_of_the_functionals": {"formation_energies_of_one_sign": "1 of 1"}, "run_times": ["r²SCAN relaxation in our DFT code, 7 runs (289 to 290 atoms): 156 to 593 s each on 16 vCPUs (AMD EPYC, AMD EPYC 9755, Intel Xeon, Intel Xeon 6975P-C).", "search of the defect's forms with the learned potential PET-MAD, 2 runs (290 atoms): 442 to 516 s each on 16 vCPUs (AMD EPYC).", "r²SCAN single point with a search for lower states in our DFT code, 2 runs (289 to 290 atoms): 184 to 261 s each on 32 vCPUs (AMD EPYC).", "r²SCAN rough single points on the proposed forms in our DFT code, 4 runs (290 atoms): 99 to 232 s each on 16 vCPUs (AMD EPYC, Intel Xeon).", "relaxations with a learned potential, and not DFT, 2 runs (290 atoms): 6 to 9 s each on one shared H100.", "HSE06 relaxation in our DFT code, 2 runs (289 to 290 atoms): 481 to 698 s each on 32 vCPUs (AMD EPYC, AMD EPYC 9755).", "HSE06 single point with a search for lower states in our DFT code, 2 runs (289 to 290 atoms): 72 to 74 s each on one H100.", "HSE06 relaxation in our DFT code, 2 runs (290 to 579 atoms): 48 to 70 s each on one H100.", "HISS single point with a search for lower states in our DFT code (290 atoms): 94 s on one H100.", "HISS single point with a search for lower states in our DFT code (289 atoms): 100 s on one H200.", "TASK single point with a search for lower states in our DFT code (290 atoms): 24 s on one H100.", "TASK single point with a search for lower states in our DFT code (289 atoms): 215 s on 32 vCPUs (AMD EPYC).", "HSE06 relaxation in our DFT code (578 atoms): 81 s on one H200."]}